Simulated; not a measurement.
{"fragment": "CH3CNCH3", "formula": "C3H6N", "face": "MnP-type RhSi(011)", "about": "Part of a network of reactions for the thermal atomic layer deposition of RhSi on itself. The slab was cut from the crystal at rev-vdW-DF2's lattice (a = 5.570, b = 3.107, c = 6.393 Å), and is 7.0 Å thick, with its lowest 50% of atoms held and Si outermost. In rev-vdW-DF2 it had the lowest surface energy of 38 endings of 9 low-index faces that aren't polar, each in its smallest cell, at chemical potentials midway between those of the film's equilibria with its two neighbouring solids. In rev-vdW-DF2's tests of this slab with Cl, CO and an adatom, a finer k-mesh than the energies' moved an energy of adsorption by up to 0.02 eV (1.2%), and more held layers by 0.05 eV (3.8%), where the percentages are of those energies' mean size. The film is taken to be this form of the crystal, though it may grow in another, or be amorphous.", "method": "Plane-wave PAW DFT. rev-vdW-DF2 made the structures and vibrations, from starts that learned potentials proposed, and r²SCAN+rVV10, optB88-vdW and RPBE are single points on those structures. optB88-vdW is close kin to rev-vdW-DF2, so their agreement shows little, and RPBE has no dispersion, so it binds large fragments too weakly. A star marks what is adsorbed. Each fragment is alone in its cell on a clean face, where a film that grows is crowded and rough. Energies are electronic, with no zero-point energy unless they say so. The slab is Rh48Si48, with its lowest 48 atoms held, in a cell of 1.58 nm² by 25 Å, with a dipole correction. Its k-mesh is 2×2 shifted for structures and 2×2 shifted for energies, which are extrapolated from a Gaussian smearing of 0.2 eV. Each energy had a search for lower electronic states. rev-vdW-DF2's also tested for a magnet, and the other methods have spin only where it found one. Free molecules and solids were relaxed in rev-vdW-DF2 too, in cells and meshes of their own, and each method has one cutoff for them and the slab. Atoms count as bonded within 1.22 times the sum of their covalent radii plus 0.1 Å, and hollows of different stacking aren't told apart. Wavenumbers are with the slab held still, so by the reduced mass the stretch of a bond to one of its atoms is too low, by up to about half where that atom is much the lighter.", "search": "The learned potential PET-MAD relaxed 112 starts, which were made by docking it at random sites. It then tried 64 changes to the lowest. Another learned potential relaxed 144 more starts. DFT relaxed 4 of the proposed structures.", "known_errors": ["Against 9 binding energies of H, O and small molecules on Ru, Rh and Ir, derived from measurements, the mean absolute error was 0.33 eV (29% of the mean size) in rev-vdW-DF2, 0.49 (43%) in r²SCAN+rVV10, 0.33 (29%) in optB88-vdW and 0.29 (25%) in RPBE. In rev-vdW-DF2, all of them were too strong. RPBE's error is mostly that of NH₃ and two alkanes, which it binds too weakly or not at all. In rev-vdW-DF2, 7 differences between them of over 0.2 eV (0.61 on average) were 25% off, and 100% had the right sign. So rev-vdW-DF2 missed our pass mark (0.2 eV and 25%, with differences under 50% off and 85% right in sign). Trends between faces are barely tested. No measured case had a halogen, a precursor or a large ligand, or was on Mo or a compound.", "A random 75 early fragments were searched again, about three times as hard and from another seed. In rev-vdW-DF2 that found a state over 0.1 eV lower (3% of a mean formation energy) in 6 of them, by at most 0.8 eV. The larger ones among them had had about 50 to 65 starts on PET-MAD, where later ones have 112."], "formation_energy_eV": {"reaction": "3 CH4(g) + NH3(g) → CH3CNCH3* + 4.5 H2(g)", "rev-vdW-DF2": 2.17, "r²SCAN+rVV10": 2.47, "optB88-vdW": 2.12, "RPBE": 3.5, "range": "1.38 eV, 54% of their mean size (0.35 eV without RPBE)", "signs": "agree"}, "in_rev-vdW-DF2": {"bonded": "C to 1 Rh; N to 1 Si", "bonds_to_the_slab_Å": {"C5–Rh(s)": [2.03], "N6–Si(s)": [1.83]}, "own_bonds_Å": {"C1–C5": 1.5, "C5–N6": 1.32, "N6–C7": 1.46}, "bader_charge_e": -0.47, "bader_charges_e": {"C1": 0.01, "C5": 0.45, "N6": -1.44, "C7": 0.33}, "work_function_eV": {"clean": 4.84, "with_it": 4.15}, "d_band_centre_of_the_bonded_atoms_when_clean_eV": -2.06, "largest_move_of_a_slab_atom_Å": 0.18, "poses_and_their_eV_above_it_on_the_structures_mesh": [["C to 1 Rh; N to 1 Si", 0.0], ["C to 1 Rh; N to 1 Si", 0.03], ["C to 1 Rh and 1 Si; N to 1 Rh and 1 Si", 0.48], ["C to 1 Rh and 1 Si; N to 1 Si", 0.55]], "structure_Å": "C1 0.00 0.00 2.35; H2 -0.43 0.51 3.23; H3 0.79 0.63 1.92; H4 0.45 -0.95 2.70; C5 -1.07 -0.29 1.34; N6 -2.18 -0.89 1.72; C7 -2.48 -1.39 3.06; H8 -3.46 -1.89 3.03; H9 -2.52 -0.57 3.79; H10 -1.72 -2.12 3.38; Rh(s) -1.09 0.23 -0.62; Si(s) -3.11 -0.97 0.14"}, "run_times": ["a search for a fragment's poses with the learned potential PET-MAD (106 atoms): 649 s on 16 vCPUs (AMD EPYC).", "relaxations with a learned potential, and not DFT (106 atoms): 17 s on one shared H100.", "rev-vdW-DF2 relaxation of a slab, 5 runs (96 to 106 atoms): 34 to 980 s each on 16 vCPUs (AMD EPYC, Intel Xeon).", "rev-vdW-DF2 single point on a slab, with a search for lower electronic states, 3 runs (96 to 106 atoms): 30 to 653 s each on 16 vCPUs (AMD EPYC, Intel Xeon).", "r²SCAN+rVV10 single point on a slab, with a search for lower electronic states, 2 runs (96 to 106 atoms): 138 to 164 s each on 16 vCPUs (AMD EPYC).", "optB88-vdW single point on a slab, with a search for lower electronic states, 2 runs (96 to 106 atoms): 26 to 48 s each on 16 vCPUs (AMD EPYC).", "RPBE single point on a slab, with a search for lower electronic states, 2 runs (96 to 106 atoms): 19 to 26 s each on 16 vCPUs (AMD EPYC).", "rev-vdW-DF2 force constants of an adsorbate by finite differences in the DFT code, 2 runs (106 atoms): 684 to 1,904 s each on 16 vCPUs (AMD EPYC, Intel Xeon)."]}